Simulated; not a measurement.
{"formula": "ZnBe3Se4", "space_group": "P-43m", "property": "point defect", "of": {"defect": "Li on Be's site"}, "method": {"name": "HSE06 supercell at one k-point, with the atoms held where r²SCAN left them after a search in PBEsol, and corrected for its size", "program": "VASP 6.6.1, with our DFT code for the band gap and the permittivities, and pydefect 0.10.1 for the correction", "known_error": "Only two deep acceptors' levels were checked, which were 0.06 and 0.13 eV deeper than measured."}, "notes": ["Charges from +1 to −1 were calculated, in a supercell of 64 atoms whose images lie 10.6 Å apart. There, at one mean-value k-point, away from Γ, VASP relaxed eight defect structures with PBEsol, and then, with r²SCAN, the best at each charge that the defect held. A relaxation stops, often at its first step in the second functional, once it is predicted to gain under 4 meV more in the first or 8 meV in the second, and that gain is counted. One that runs out of steps may have up to 50 meV left. The size correction (after Kumagai and Oba) uses a static permittivity of 8.1.", "Only the nearest neighbours are listed, so longer bonds may be left out.", "The remaining notes are on the crystal's structure and ground state.", "The gap in r²SCAN is typically 20 to 30% too narrow, by our tests."], "caution": "Some of these results are doubtful; see the notes after them.", "structure": {"cell": {"a": 5.293}, "sites": [["Zn", "1a", 0, 0, 0], ["Be", "3c", 0, 0.5, 0.5], ["Se", "4e", 0.2618, 0.2618, 0.2618]], "relaxed_in": "r²SCAN", "starting_structure": "a calculated one, made by putting other elements into a structure from the Materials Project or the Crystallography Open Database and relaxing it with the learned potential PET-OMat"}, "values": {"host_band_gap_eV": 3.56, "stable_charges": [0, -1], "transition_levels": [{"charges": "0/-1", "above_valence_band_eV": 0.19, "below_conduction_band_eV": 3.37, "kind": "shallow acceptor"}]}, "ground_state": {"method": "r²SCAN", "program": "our DFT code", "energy_above_hull_meV_per_atom": 25, "magnetic_order": "none"}, "notes_on_the_results": {"notes": ["VASP then ran HSE06 on two of the defect's structures and on the perfect cell, with the atoms held. Those are the states that were stable in r²SCAN or might become so, and the hybrid hasn't tested any other charge. The valence-band top is the perfect cell's highest level, moved by r²SCAN's step from its k-point to the true top, and the gap of 3.6 eV is HSE06's by our DFT code.", "As the Fermi level rises through the gap, the defect's charge goes from 0 to −1. (0/−1) is shallow: no deeper state of its hole was found, and a hydrogen-like model with a calculated band mass of 0.92 free-electron masses binds it by roughly 0.19 eV. No positive state was found to be stable in the gap.", "Counting from the valence-band top, the study from r²SCAN's energies, in the same gap, has (0/−1) shallow, about 0.19 eV from the valence-band top by a hydrogen-like model.", "At a charge of −1, it has 4 Se at 2.41 Å, where Be had 4 Se at 2.26 Å.", "In HSE06 some of the charge is in a band at a charge of 0, so that state is left out.", "These further numbers aren't settled. A state at a charge of 0 isn't counted, since some of the charge is in a band. If it is counted, then by HSE06's own states, at 0 and −1, (0/−1) lies 0.29 eV above the valence-band top. The energy of so spread a hole depends on the cell. At its one k-point, the perfect crystal's highest filled level lies 0.15 eV below the valence-band top, and the hole gains up to 0.11 eV by exchange with itself.", "A shallow level's depth isn't the hybrid's own, since the model takes its mass and permittivity from the study in r²SCAN. HSE06 often makes so wide a gap too narrow, by a few tenths of an eV or, in the widest, by over 2 eV, so levels may lie further from one edge or both than is given, and one just inside the true gap may be missed."]}, "run_times": {"this_property": ["Our DFT code, r²SCAN single point (8 atoms, 54 k-points): 6 s on 4 vCPUs (AMD EPYC).", "Our DFT code, HSE06 single point (8 atoms, 32 k-points): 10 s on 16 vCPUs (AMD EPYC).", "Our DFT code, r²SCAN single point with band energies (8 atoms, 128 k-points, bands at 4 k-points): 9 s on 4 vCPUs (AMD EPYC).", "Our DFT code, r²SCAN DFPT Γ-point phonons, permittivity and Born charges with their ground state (8 atoms, 54 k-points, further k-points of its own for the field's response): 44 s on 4 vCPUs (AMD EPYC).", "pydefect, finite-size charge corrections, 8 runs: 2 to 3 s each on 4 vCPUs, summing to 22 s.", "Its runs, timed or not, include those on the perfect crystal, and the semilocal search for the defect's structures."]}}